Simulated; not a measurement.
{"formula": "RuRh", "space_group": "P-3m1", "property": "optical response and colour of a metal", "method": {"name": "r²SCAN", "program": "dft", "known_error": "In our tests on 21 metals, its reflectance near 633 nm missed the measured one by 4 percentage points in the median, but by 19 to 28 in copper, TiN and AuAl₂, and in an earlier test by 38 in VN."}, "notes": ["The spectrum is that of independent particles, without local fields or spin–orbit coupling. The free electrons' damping isn't calculated, but taken as 0.1 eV. The transitions between bands are smeared by 0.1 eV, and their lifetimes, which would smooth peaks and dips, are left out.", "A reflectance is a flat surface's at normal incidence, and the colour is that of its mirror reflection in daylight. They and ε are means over polarisations. The film is free-standing and has that mean ε, and the sunlight is AM1.5G. The sphere is far smaller than the wavelength, and a value for a range is a mean over photon energy. The dip is the lowest clear local minimum from 390 to 750 nm, and its place is only rough.", "The lowest plasmon is taken as the first energy at which ε₁ rises through zero with an ε₂ under 2, or under 5 if that zero is sharp. The strongest peak of energy loss can lie far higher. Over 8 eV ε₁ often grazes zero, so the plasmon can be many eV wide, and another zero could have counted. Its energy hasn't been tested against measurement."], "caution": "The crystal's structure or ground state is in some doubt; see the notes after the results.", "structure": {"cell": {"a": 2.706, "c": 8.592}, "sites": [["Ru", "2d", "1/3", "2/3", 0.1202], ["Rh", "2d", "1/3", "2/3", 0.6304]], "relaxed_in": "r²SCAN", "starting_structure": "a calculated one from the Alexandria database"}, "values": {"unscreened_plasma_energy_of_free_electrons_eV": 7.53, "least_unscreened_plasma_energy_over_polarisations_eV": 6.36, "polarisation_of_plasmon_and_onset": "across c", "lowest_plasmon_eV": 10.03, "interband_onset_eV": null, "reflectance_percent": {"450 nm": 74, "550 nm": 72, "633 nm": 71, "650 nm": 70}, "permittivity_at_633_nm": {"ε1": -7.8, "ε2": 50}, "dip_in_reflectance": {"wavelength_nm": 670, "reflectance_percent": 69}, "interband_ε2": {"0.5 eV": 106, "0.75 eV": 89, "1 eV": 88, "1.25 eV": 60, "1.5 eV": 53, "2 eV": 50, "3 eV": 27, "5 eV": 6.5}, "plasmonic_quality_−ε1/ε2_at_633_nm": 0.16, "colour_CIELAB": {"L*": 88, "a*": -1, "b*": -1, "C*": 1}, "sunlight_absorbed_by_an_opaque_piece_percent": 25, "daylight_through_a_10_nm_film_percent": 7, "width_of_hyperbolic_range_eV": 0.0, "absorption_of_a_small_sphere_in_water_um2_per_um3": {"400 to 700 nm": 5.9, "700 to 1350 nm": 2.3}, "mean_interband_ε2_from_800_to_2500_nm": 77}, "ground_state": {"method": "r²SCAN", "program": "dft", "energy_above_hull_meV_per_atom": 0, "magnetic_order": "none"}, "notes_on_the_results": {"notes": ["The free electrons' plasma energy is 7.53 eV (8.1 across c and 6.4 along c). The plasmon is given for light polarised across c, where the crystal conducts best. That polarisation's ε₁ first rises through zero at 1.79 eV, but with an ε₂ of 43 that is too damped to count as a plasmon. The lowest zero that is sharp, or has little loss, is the plasmon at 10.03 eV.", "For light polarised across c, the ε₂ of the transitions between bands is already over 1 at 0.3 eV, the lowest energy that is looked at, so no onset is given. A clear window, in which it stays under 1 just above the plasmon, is looked for only where the plasmon lies under 5 eV.", "At 633 nm, by axis, ε is 2.1 + 54i across c and −28 + 41i along c. Depending on the polarisation, it reflects 68% across c and 77% along c, a contrast of 9 points.", "The absorption of a small sphere of it in water has no strong, clear peak between 0.5 and 5 eV, but rises to 40 μm² per μm³ by 5 eV. The sphere's plasmon needs ε₁ near −3.5 and a small ε₂.", "From 1.80 eV to 1.98 eV, ε₁ is negative for one polarisation and positive for another. But to count as hyperbolic it has to be larger in size than ε₂ in both, and no such range is 0.05 eV wide. Within that stretch it comes nearest at 1.88 eV, where ε is 4.1 + 48i across c and −29 + 44i along c.", "The remaining notes are on the crystal's structure and ground state.", "Learned potentials relaxed some other structures of this formula and put them higher, and DFT didn't calculate them, so one may still be lower."]}, "run_times": {"this_property": ["r²SCAN single point with independent-particle optics (4 atoms, 1,215 k-points, 74 bands, k·p interpolation between the k-points): 96 s on 4 vCPUs (Intel Xeon)."]}}